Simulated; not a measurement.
{"formula": "NiV5(PO4)6", "space_group": "P1", "property": "band gap", "method": {"name": "HSE06, without phonons or spin–orbit coupling", "program": "dft", "known_error": "In our tests on 44 magnetic insulators of 3d metals, HSE06 missed the measured gap, mostly an edge of absorption, by 0.7 eV on average, and was usually too wide."}, "notes": ["HSE06 can hold up moments and open a false gap in a compound that is really a metal, as many with one d electron or a mixed valence are.", "Coordinates of k are in the reciprocal axes of the conventional cell.", "The remaining notes are on the crystal's structure and ground state.", "r²SCAN+U can choose the wrong magnetic order, or give one to a crystal that really has none.", "With a U, an order of the d orbitals can distort a crystal far more than it really does."], "caution": "The crystal's structure or ground state is in some doubt; see the notes after the results.", "values": {"band_gap_eV": 0.68, "gap_type": "direct", "valence_top_at": "zone-boundary point k = (0.5, 0, 0.5)", "conduction_bottom_at": "zone-boundary point k = (0.5, 0, 0.5)", "least_direct_gap_eV": 0.68, "sizes_of_the_largest_moments_within_atomic_spheres_μB": {"V": 2.15, "Ni": 1.74}}, "structure": {"cell": {"a": 8.322, "b": 8.341, "c": 8.409, "alpha": 61.24, "beta": 61.39, "gamma": 61.6}, "sites": [["Ni", "1a", 0, 0, 0], ["V", "1a", 0.1412, 0.1411, 0.1425], ["V", "1a", 0.2851, 0.2812, 0.2845], ["V", "1a", 0.4967, 0.4975, 0.4997], ["V", "1a", 0.6409, 0.6386, 0.6423], ["V", "1a", 0.7863, 0.7848, 0.7869], ["P", "1a", 0.0961, 0.3922, 0.6886], ["P", "1a", 0.1871, 0.8924, 0.601], ["P", "1a", 0.3926, 0.6872, 0.1004], ["P", "1a", 0.5974, 0.184, 0.8934], ["P", "1a", 0.6877, 0.0977, 0.3948], ["P", "1a", 0.8924, 0.5975, 0.187], ["O", "1a", 0.0274, 0.8204, 0.6443], ["O", "1a", 0.0495, 0.3933, 0.1975], ["O", "1a", 0.092, 0.2392, 0.8872], ["O", "1a", 0.1338, 0.3267, 0.533], ["O", "1a", 0.1607, 0.9547, 0.7523], ["O", "1a", 0.1956, 0.0508, 0.3992], ["O", "1a", 0.2395, 0.888, 0.0942], ["O", "1a", 0.2547, 0.4731, 0.635], ["O", "1a", 0.3232, 0.5311, 0.1375], ["O", "1a", 0.3891, 0.7324, 0.5713], ["O", "1a", 0.3931, 0.1919, 0.05], ["O", "1a", 0.471, 0.6335, 0.2577], ["O", "1a", 0.5335, 0.1357, 0.3236], ["O", "1a", 0.5518, 0.7052, 0.9004], ["O", "1a", 0.5692, 0.3864, 0.7339], ["O", "1a", 0.6329, 0.255, 0.4739], ["O", "1a", 0.6427, 0.0252, 0.8219], ["O", "1a", 0.7068, 0.8959, 0.5524], ["O", "1a", 0.7322, 0.5682, 0.3886], ["O", "1a", 0.748, 0.1572, 0.9588], ["O", "1a", 0.8224, 0.6413, 0.0281], ["O", "1a", 0.888, 0.0955, 0.2404], ["O", "1a", 0.8941, 0.5526, 0.7078], ["O", "1a", 0.9574, 0.7489, 0.1606]], "relaxed_in": "r²SCAN+U (U = 2.4 eV on Ni and 1 eV on V)", "starting_structure": "a calculated one from the Materials Project"}, "ground_state": {"method": "r²SCAN+U", "program": "dft", "energy_above_hull_meV_per_atom": 62, "band_gap_eV": 0.23, "magnetic_order": "ferrimagnetic", "kind_of_order_is_decided_in_this_method": false}, "notes_on_the_results": {"notes": ["Both edges belong to the majority spin.", "The conduction bands are as low at a point near k = (0.3, 0.01, −0.32), to within 0.01 eV.", "The remaining notes are on the crystal's structure and ground state.", "The crystal's structure is within 0.1 Å of space group R3.", "The crystal's relaxation began in space group R3 with 36 atoms in the primitive cell, and didn't keep that symmetry.", "The magnetic order is undecided, since the lowest states are too close to rank with confidence."]}, "run_times": {"this_property": ["HSE06 single point with band energies, 3 runs (36 atoms, 3×3×3 k-mesh, spin-polarised): from 3.0 min to 3.1 min (both of those: bands at 9 k-points) on 32 vCPUs (AMD EPYC), summing to 9.1 min.", "PBEsol+U single point, 2 runs (36 atoms, 8 k-points, spin-polarised): 29 to 48 s each on 4 vCPUs (AMD EPYC).", "PBEsol+U search for the lowest filling of the orbitals (36 atoms, 8 k-points, spin-polarised, light settings): 6.5 min on 4 vCPUs (AMD EPYC).", "Together these used 5.4 vCPU-hours."]}}